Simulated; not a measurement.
{"formula": "CdO", "space_group": "F-43m", "property": "refractive index and optical absorption", "method": {"name": "r²SCAN by independent particles, moved to HSE06's gap, without excitons, local fields, phonons or spin–orbit coupling", "program": "dft"}, "notes": ["Optical spectrum by independent particles, in the DFT code with r²SCAN, without excitons, local fields, phonons or spin–orbit coupling. Every transition is moved up by 0.93 eV, which makes the least direct gap 0.99 eV, as in HSE06. That is also its band gap.", "The remaining notes are on the crystal's structure and ground state.", "The gap of an oxide of Zn, Cd, In or tetravalent Sn in r²SCAN is often half the real one."], "caution": "Some of these results are doubtful; see the notes after them.", "values": {"refractive_index_at_589_nm": null, "onset_of_direct_absorption_at_1_per_μm_eV": null}, "structure": {"cell": {"a": 5.072}, "sites": [["Cd", "4a", 0, 0, 0], ["O", "4c", 0.25, 0.25, 0.25]], "relaxed_in": "r²SCAN", "starting_structure": "a calculated one from the Open Quantum Materials Database"}, "ground_state": {"method": "r²SCAN", "program": "dft", "energy_above_hull_meV_per_atom": 93, "magnetic_order": "none"}, "notes_on_the_results": {"notes": ["The unshifted direct gap is under 0.15 eV. The dipoles grow as one over that gap, and a shift doesn't shrink them, so the absorption near the edge can be far too high. So none of the figures in these notes is given as a value.", "The transition across r²SCAN's least direct gap, at Γ, is allowed: its Kane energy 2|p|²/m is 3.98 eV, as a mean over polarisations. That is summed over the 3 transitions within about 0.03 eV of the lowest.", "Averaged over polarisations, absorption reaches 1 per μm (10⁴ cm⁻¹) at 0.99 eV, which is at the band gap of 0.99 eV, and 10 per μm at 1.36 eV. At 589 nm (2.10 eV) it is 14 per μm.", "Up to 8 eV, the mean ε₂ has peaks of 3.7 at 1.3 eV and 2.2 at 6.5 eV.", "With the ions held, the mean permittivity is 5.96 in the static limit, for a long-wave index of 2.44. At 589 nm the refractive index is 2.08. That photon's energy lies above the direct gap, so the index there is the real part of a complex one, and can change fast with the wavelength. The index doesn't rise from 656 nm to 486, where it is 2.16 and 1.98, so it has no Abbe number.", "Sunlight (AM1.5G) offers 48.9 mA/cm² above the band gap of 0.99 eV, of which a film 500 nm thick on a mirror, with no reflection at its front, absorbs 48.8. With only the radiative loss of a perfect absorber with that gap, the film's efficiency would be 31.4%.", "The shift exceeds the gap that it corrects, so the strength of the absorption near the edge is uncertain.", "The remaining notes are on the crystal's structure and ground state.", "The crystal lies 93 meV per atom above another structure of this formula, a measured one (COD 9006671) in space group Fm-3m."], "on_the_method": {"known_error": "Our tests don't cover a spectrum that fails its checks."}}, "run_times": {"this_property": ["HSE06 single point (2 atoms, 432 k-points): 6 s on 16 vCPUs (AMD EPYC).", "HSE06 single point with band energies (2 atoms, 432 k-points, bands at 2 k-points): 8 s on 16 vCPUs (AMD EPYC).", "r²SCAN single point with independent-particle optics, 2 runs (2 atoms, 12×12×12 k-mesh): 4 s (1 k-point for the optics, 4 empty bands) and 16 s (8 empty bands) on 4 vCPUs (AMD EPYC).", "Together these used 5.1 vCPU-minutes."]}}